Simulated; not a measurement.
{"formula": "Rb2RhBr2Cl4", "space_group": "I4/mmm", "property": "optical response and colour of a metal", "method": {"name": "r²SCAN+rVV10", "program": "dft", "known_error": "In our tests on 21 metals, its reflectance near 633 nm missed the measured one by 4 percentage points in the median, but by 19 to 28 in copper, TiN and AuAl₂, and in an earlier test by 38 in VN."}, "notes": ["The spectrum is that of independent particles, without local fields or spin–orbit coupling. The free electrons' damping isn't calculated, but taken as 0.1 eV. The transitions between bands are smeared by 0.1 eV, and their lifetimes, which would smooth peaks and dips, are left out.", "A reflectance is a flat surface's at normal incidence, and the colour is that of its mirror reflection in daylight. They and ε are means over polarisations. The film is free-standing and has that mean ε, and the sunlight is AM1.5G. The sphere is far smaller than the wavelength, and a value for a range is a mean over photon energy.", "These are the figures of the magnetic order that is given, and can change much with that order. The plasma energy and colour can be far off if the moments are false.", "The lowest plasmon is taken as the first energy at which ε₁ rises through zero with an ε₂ under 2, or under 5 if that zero is sharp. The strongest peak of energy loss can lie far higher. Over 8 eV ε₁ often grazes zero, so the plasmon can be many eV wide, and another zero could have counted. Its energy hasn't been tested against measurement.", "The remaining notes are on the crystal's structure and ground state.", "Without a U, r²SCAN+rVV10 can turn an insulating oxide or halide with moments into a metal.", "r²SCAN+rVV10 can give a metal moments that are too large, or that the real one lacks, and can choose the wrong order."], "caution": "The crystal's structure or ground state is in some doubt; see the notes after the results.", "structure": {"cell": {"a": 7.213, "c": 9.387}, "sites": [["Rb", "4d", 0, 0.5, 0.25], ["Rh", "2a", 0, 0, 0], ["Br", "4e", 0, 0, 0.2613], ["Cl", "8h", 0.2293, 0.2293, 0]], "relaxed_in": "r²SCAN+rVV10", "starting_structure": "a calculated one from the Alexandria database"}, "values": {"unscreened_plasma_energy_of_free_electrons_eV": 1.33, "least_unscreened_plasma_energy_over_polarisations_eV": 1.22, "polarisation_of_plasmon_and_onset": "along c", "lowest_plasmon_eV": 14.72, "interband_onset_eV": null, "reflectance_percent": {"450 nm": 24, "550 nm": 16, "633 nm": 13, "650 nm": 13}, "permittivity_at_633_nm": {"ε1": 4.5, "ε2": 0.17}, "interband_ε2": {"0.5 eV": 0.88, "0.75 eV": 0.93, "1 eV": 0.58, "1.25 eV": 0.35, "1.5 eV": 0.36, "2 eV": 0.13, "3 eV": 5.2, "5 eV": 3.4}, "colour_CIELAB": {"L*": 47, "a*": 0, "b*": -14, "C*": 14}, "sunlight_absorbed_by_an_opaque_piece_percent": 86, "daylight_through_a_10_nm_film_percent": 90, "width_of_hyperbolic_range_eV": 0.0, "absorption_of_a_small_sphere_in_water_um2_per_um3": {"400 to 700 nm": 4.8, "700 to 1350 nm": 1.4}, "mean_interband_ε2_from_800_to_2500_nm": 0.61}, "ground_state": {"method": "r²SCAN+rVV10", "program": "dft", "energy_above_hull_meV_per_atom": 23, "magnetic_order": "ferromagnetic"}, "notes_on_the_results": {"notes": ["The free electrons' plasma energy is 1.33 eV (1.2 across c and 1.5 along c). The plasmon is given for light polarised along c, where the crystal conducts best. That polarisation's ε₁ first rises through zero at 0.68 eV, but with an ε₂ of 2.3 that is too damped to count as a plasmon. With such a loss a zero counts only if its width is under a fifth of its energy, and this one's width is 0.36 eV. The lowest zero that is sharp, or has little loss, is the plasmon at 14.72 eV. By axis, the lowest plasmons are: 0.58 eV across c and none under 8 eV (a zero at 0.68 eV is too damped) along c.", "Up to 8 eV, the mean ε₂ of the transitions between bands has local peaks of 4.9 at 3.0 eV and 3.4 at 5.0 eV. For light polarised along c, the ε₂ of the transitions between bands is already over 1 at 0.3 eV, the lowest energy that is looked at, so no onset is given. But it falls under 1 higher up. Counting only energies below 5 eV, it stays there longest from 0.99 eV, and that stretch ends at 2.40 eV. A clear window, in which it stays under 1 just above the plasmon, is looked for only where the plasmon lies under 5 eV.", "At 633 nm, depending on the polarisation, it reflects 12% across c and 15% along c, a contrast of 3 points.", "Between 0.5 and 5 eV, a small sphere of it in water absorbs with its most prominent peak at 3.41 eV, where its cross-section for each volume is 35 μm² per μm³ and ε is 0.05 + 4.0i for the polarisation that absorbs most. The sphere's plasmon needs ε₁ near −3.5 and a small ε₂.", "From 0.59 eV to 0.68 eV, ε₁ is negative for one polarisation and positive for another, and that is the widest of several such stretches. But to count as hyperbolic it has to be larger in size than ε₂ in both, and no such range is 0.05 eV wide. Within that stretch it comes nearest at 0.62 eV, where ε is 0.52 + 1.2i across c and −0.89 + 2.5i along c.", "The remaining notes are on the crystal's structure and ground state.", "The Rh ions lie on a symmetry axis and, by a rough count from the net moment, may have their d level partly filled. Uniform strains that split it led to no clearly lower state, but no run started from a Jahn–Teller distortion that alternates from ion to ion. So r²SCAN+rVV10 could have missed a gap that needs such a distortion, or an order of the orbitals or charges.", "The ground state leaves out spin–orbit coupling, which is strong on Rh, and can change or remove the moments, and with them the order and any gap."]}, "run_times": {"this_property": ["r²SCAN+rVV10 single point with independent-particle optics (9 atoms, 8×8×8 k-mesh, 111 bands, k·p interpolation between the k-points, spin-polarised): 1.8 min on 16 vCPUs (Intel Xeon)."]}}